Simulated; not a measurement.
{"formula": "C10H13NO3", "space_group": "P-1", "property": "refractive index and optical absorption", "method": {"name": "r²SCAN+rVV10 by independent particles, moved to HSE06's gap, without excitons, local fields, phonons or spin–orbit coupling", "program": "dft", "known_error": "In our tests on three crystals of molecules or rare-gas atoms the refractive index was 6 to 9% too high, partly because their relaxed cells are denser than the measured ones."}, "notes": ["Local fields, which are strong in a molecule or a molecular ion, would lower the index most along its bonds, and can halve the birefringence, though they hardly changed a carbonate's.", "The onsets rest on HSE06's gap, which is too narrow in such crystals, and leave out excitons, which lower a real edge and so take back much of that error, or reverse it. In our two tests, that gap lay 0.3 and 0.4 eV above the measured edge of absorption.", "Coordinates of k are in the reciprocal axes of the conventional cell.", "The remaining notes are on the crystal's structure and ground state.", "In a crystal of molecules, the gap in r²SCAN+rVV10 was typically 35 to 45% narrower than by G₀W₀ in our tests."], "values": {"refractive_index_at_long_wavelengths": 1.76, "electronic_permittivity": 3.09, "refractive_index_at_589_nm": 1.83, "refractive_index_at_589_nm_by_polarisation": {"at 19° from b": 1.52, "at 21° from a": 1.85, "at 20° from c": 2.08}, "birefringence_at_long_wavelengths": 0.432, "birefringence_at_589_nm": 0.56, "abbe_number": 11, "onset_of_direct_absorption_at_1_per_μm_eV": 3.43, "onset_above_band_gap_eV": 0.03, "onset_of_direct_absorption_at_10_per_μm_eV": 3.51, "direct_absorption_at_589_nm_per_μm": 0, "efficiency_of_an_ideal_solar_cell_0.5_μm_thick_by_direct_absorption_percent": 1.6}, "structure": {"cell": {"a": 7.079, "b": 7.04, "c": 9.44, "alpha": 85.18, "beta": 88.06, "gamma": 80.2}, "sites": [["C", "2i", 0.0456, 0.1332, 0.1925], ["C", "2i", 0.0644, 0.0477, 0.3355], ["C", "2i", 0.0588, 0.719, 0.0195], ["C", "2i", 0.1174, 0.767, 0.8791], ["C", "2i", 0.1381, 0.2083, 0.9714], ["C", "2i", 0.1829, 0.6111, 0.1338], ["C", "2i", 0.2604, 0.4069, 0.4916], ["C", "2i", 0.2798, 0.2075, 0.8561], ["C", "2i", 0.3163, 0.7218, 0.8196], ["C", "2i", 0.3461, 0.2687, 0.6116], ["H", "2i", 0.0689, 0.9364, 0.5993], ["H", "2i", 0.1114, 0.5035, 0.1936], ["H", "2i", 0.1239, 0.3732, 0.46], ["H", "2i", 0.2198, 0.7075, 0.2096], ["H", "2i", 0.238, 0.5568, 0.5192], ["H", "2i", 0.3167, 0.5381, 0.0884], ["H", "2i", 0.3302, 0.0421, 0.1192], ["H", "2i", 0.3602, 0.5664, 0.8112], ["H", "2i", 0.3582, 0.3942, 0.3996], ["H", "2i", 0.3305, 0.7942, 0.7139], ["H", "2i", 0.3765, 0.1199, 0.5816], ["H", "2i", 0.418, 0.7669, 0.889], ["H", "2i", 0.4788, 0.304, 0.649], ["O", "2i", 0.2168, 0.9619, 0.3854], ["O", "2i", 0.2068, 0.275, 0.7295], ["O", "2i", 0.4506, 0.1499, 0.8752], ["N", "2i", 0.1981, 0.1222, 0.1]], "relaxed_in": "r²SCAN+rVV10", "starting_structure": "a measured one from the Crystallography Open Database"}, "ground_state": {"method": "r²SCAN+rVV10", "program": "dft", "energy_above_hull_meV_per_atom": 163, "magnetic_order": "none"}, "notes_on_the_results": {"notes": ["Every transition is moved up by 0.72 eV, which makes the least direct gap 3.40 eV, as in HSE06. That is also its band gap.", "The transition across r²SCAN+rVV10's least direct gap, at the zone-boundary point k = (0, 0.5, 0), is forbidden or nearly so: its Kane energy 2|p|²/m is under 0.01 eV. The first transition at that point whose mean Kane energy is 1 eV or more lies 0.71 eV higher.", "Some polarisation reaches 1 per μm at 3.42 eV, and at 4.08 eV all of them do, a spread of 0.66 eV. The first polarisation lies at 21° from c and the last at 13° from b, 87° apart.", "Up to 10 eV, the mean ε₂, smoothed by 0.1 eV, has 5 peaks, of which the lowest in energy and the most prominent are 4.3 at 3.6 eV, 2.9 at 4.2 eV, 2.6 at 5.8 eV and 1.4 at 8.5 eV.", "The remaining notes are on the crystal's structure and ground state.", "Its volume ends 11% smaller and its cell's c ends 6% shorter than in the measured structure from which it began. The calculation leaves out thermal and zero-point expansion."]}, "run_times": {"this_property": ["HSE06 single point with band energies (54 atoms, 24 k-points, bands at 5 k-points): 37 s on 32 vCPUs (Intel Xeon).", "r²SCAN+rVV10 single point with independent-particle optics (54 atoms, 36 k-points, 18-point k-mesh for the optics, 196 bands, k·p interpolation between the k-points): 26 s on 16 vCPUs (AMD EPYC).", "r²SCAN+rVV10 single point with independent-particle optics (54 atoms, 36 k-points, 1 k-point for the optics, 73 empty bands): 23 s on 16 vCPUs (AMD EPYC).", "Together these used 33 vCPU-minutes."]}}